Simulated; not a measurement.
{"formula": "LaCrO3", "space_group": "R-3c", "property": "Bader charges", "method": {"name": "r²SCAN+U (U = 1 eV on Cr), with Bader's analysis of the density", "program": "our DFT code", "known_error": "In our tests on over 100 crystals, our DFT code's and VASP's mean charges of an element differed by 0.01 e in the median, and by about 0.3 e at most, in perchlorates, where our DFT code's match a calculation with all the electrons."}, "notes": ["A Bader charge is not an oxidation state: in a salt it's usually smaller, and in an alloy it also counts how the atoms share the space.", "Our own script averages the atoms' charges, and gives any maximum of the density on a bond between two like atoms of a non-metal or metalloid to those atoms.", "The remaining notes are on the crystal's structure and ground state.", "In our tests on oxides, the gap in r²SCAN with a U missed measured ones by 0.5 eV on average, and was about as often too wide as too narrow.", "r²SCAN+U can choose the wrong magnetic order, or give one to a crystal that really has none."], "structure": {"cell": {"a": 5.534, "c": 13.298}, "sites": [["La", "6a", 0, 0, 0.25], ["Cr", "6b", 0, 0, 0], ["O", "18e", 0.438, 0, 0.25]], "relaxed_in": "r²SCAN+U (U = 1 eV on Cr)", "starting_structure": "a calculated one from the Materials Project"}, "values": {"mean_charges_e": {"La": 2.14, "Cr": 1.86, "O": -1.33}, "mean_basin_volumes_Å3": {"La": 17.2, "Cr": 7.3, "O": 11.4}}, "ground_state": {"method": "r²SCAN+U", "program": "our DFT code", "energy_above_hull_meV_per_atom": 0, "magnetic_order": "antiferromagnetic"}, "run_times": {"this_property": ["Our DFT code, r²SCAN+U single point with Bader charges (10 atoms, 7×7×7 k-mesh, spin-polarised): 33 s on 4 vCPUs (AMD EPYC)."]}}